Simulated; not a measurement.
{"formula": "CsAgBrCl", "space_group": "P4/nmm", "property": "spin–orbit splittings at the band edges", "method": {"name": "r²SCAN with spin–orbit coupling", "program": "dft", "known_error": "In our tests on 11 semiconductors with no atom heavier than tellurium, r²SCAN's split-off energies were typically 5% under the measured ones (in Carrier and Wei, arXiv:cond-mat/0403409), while its gaps are usually too narrow, and its spin splittings have had only one test against measurement (Sakano et al., arXiv:1205.3005)."}, "notes": ["The bands, and so the gap, were made self-consistent with spin–orbit coupling, with no atom moved.", "The crystal has an inversion, which with time reversal keeps every level twofold, so no band's spins are split.", "Coordinates of k are in the reciprocal axes of the conventional cell.", "The remaining notes are on the crystal's structure and ground state.", "r²SCAN+rVV10 puts Cu's and Ag's filled d levels too high, so such a compound's gap is typically 1 to 2 eV too narrow, and can close."], "values": {"r²SCAN_gap_without_the_coupling_eV": 2.5, "r²SCAN_gap_with_the_coupling_eV": 2.48, "valence_top_at": "near k = (0.5, 0.5, 0.17)", "conduction_bottom_at": "Γ", "valence_spin_splitting_meV": 0, "valence_spin_splitting_coefficient_α_eV_Å": 0, "conduction_spin_splitting_meV": 0, "conduction_spin_splitting_coefficient_α_eV_Å": 0}, "structure": {"origin_choice": 2, "cell": {"a": 5.183, "c": 9.86}, "sites": [["Cs", "2c", 0.25, 0.25, 0.2969], ["Ag", "2c", 0.25, 0.25, 0.8927], ["Br", "2a", 0.75, 0.25, 0], ["Cl", "2c", 0.25, 0.25, 0.6392]], "relaxed_in": "r²SCAN+rVV10", "starting_structure": "a calculated one, made by putting other elements into a structure from the Materials Project or the Crystallography Open Database and relaxing it with the learned potential PET-OMat"}, "ground_state": {"method": "r²SCAN+rVV10", "program": "dft", "energy_above_hull_meV_per_atom": 16, "magnetic_order": "none"}, "notes_on_the_results": {"notes": ["Without the coupling, neither edge is a threefold level that lies clear of the other bands, so no split-off energy is given."]}, "run_times": {"this_property": ["r²SCAN single point, 2 runs (8 atoms): 5 s (75 k-points) and 7 s (150 k-points) on 4 vCPUs (AMD EPYC).", "r²SCAN single point with band energies, 2 runs (8 atoms, 75 k-points): 4 s (bands at 6 k-points) and 10 s (bands at 44 k-points) on 4 vCPUs (AMD EPYC).", "r²SCAN+SOC single point with band energies (8 atoms, 75 k-points, with a search for the band edges over many further k-points): 19 s on 16 vCPUs (AMD EPYC).", "Together these used 6.8 vCPU-minutes."]}}